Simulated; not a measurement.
{"formula": "Tb2O2Te", "space_group": "I4/mmm", "property": "phonon spectrum", "method": {"name": "harmonic phonons by finite displacements in r²SCAN", "program": "Our DFT code for the forces and phonopy 4.13 for the interpolation, with our own scripts for the force constants and sums", "known_error": "In our tests of r²SCAN, 11 of 136 crystals with a measured structure had an imaginary mode, and in 7 crystals whose lowest mode was at 20i to 73i cm⁻¹, VASP's lay within 9 cm⁻¹ of it."}, "notes": ["The force constants are from frozen waves at 10 distinct wavevectors, on a superlattice that is at least 11 Å across.", "The LO–TO splitting is from Born charges and ε∞ found by perturbation theory in our DFT code with r²SCAN.", "The optical frequencies at Γ are without the shift of the longitudinal modes.", "The zone's boundary is listed only where a wave doubles the cell.", "The dispersion's lines are in the reciprocal axes of the conventional cell, and run from Γ up to the wave that doubles the primitive cell. A point with * is interpolated, which is least sure for the lowest branches, and can make a real mode imaginary. At ζ = 0 the longitudinal modes have their shift for that direction.", "A negative frequency is an imaginary one.", "Wavevectors q are in the reciprocal axes of the conventional cell.", "Our tests of these vibrations against measurement had no crystal with a partly filled 4f shell in the core.", "The values leave out spin–orbit coupling.", "The remaining notes are on the crystal's structure and ground state.", "Tb is calculated as trivalent, with its 4f electrons held in the core, so their moment and levels are left out. Its PAW file is pslibrary's, regenerated with an added f projector that was set by agreement with VASP.", "Tb's filled 4f level can really lie above the anions' bands, and narrow the gap greatly.", "The gap in r²SCAN is typically 20 to 30% too narrow, by our tests.", "The ground state's values with spin–orbit coupling are our DFT code's without it, plus the changes that VASP finds in r²SCAN, since our DFT code can't add it with our PAW files that hold 4f electrons in the core."], "caution": "Some of these results are doubtful; see the notes after them.", "values": {"has_imaginary_modes": true, "most_imaginary_frequency_cm-1": -24, "most_imaginary_at": "q = (1/2, 0, 1/2)", "highest_frequency_cm-1": 596, "optical_frequencies_at_gamma_cm-1": [65, 65, 105, 123, 123, 190, 368, 368, 370, 446, 520, 520], "highest_longitudinal_frequency_at_gamma_cm-1": 556, "frequencies_at_zone_boundary_cm-1": {"q = (1/2, 0, 1/2)": [-24, 83, 91, 95, 101, 103, 112, 178, 194, 375, 388, 453, 455, 514, 526], "q = (0, 0, 1)": [33, 33, 57, 57, 88, 107, 121, 121, 183, 369, 372, 372, 520, 520, 557], "q = (1/2, 1/2, 0)": [87, 88, 96, 110, 114, 122, 136, 197, 202, 337, 343, 349, 349, 586, 596]}, "dispersion_cm-1": {"(ζ, 0, 0)": {"ζ = 0": [0, 0, 0, 65, 95, 105, 123, 123, 190, 368, 370, 446, 488, 520, 520], "ζ = 1/4*": [39, 41, 72, 87, 101, 113, 117, 151, 182, 365, 396, 415, 502, 504, 532], "ζ = 1/2": [-24, 80, 94, 95, 101, 103, 113, 176, 195, 381, 381, 454, 454, 519, 522], "ζ = 3/4*": [45, 68, 72, 77, 95, 99, 116, 167, 175, 367, 393, 456, 465, 502, 529], "ζ = 1": [33, 33, 57, 57, 88, 107, 121, 121, 183, 369, 372, 372, 520, 520, 557]}, "(ζ, ζ, 0)": {"ζ = 0": [0, 0, 0, 65, 95, 105, 123, 123, 190, 368, 370, 446, 488, 520, 520], "ζ = 1/8*": [27, 42, 61, 71, 103, 107, 125, 136, 183, 357, 374, 428, 502, 508, 537], "ζ = 1/4": [57, 75, 84, 87, 98, 121, 128, 165, 187, 344, 369, 395, 451, 550, 563], "ζ = 3/8*": [86, 87, 95, 96, 101, 128, 128, 191, 196, 337, 357, 360, 384, 580, 584], "ζ = 1/2": [87, 88, 96, 110, 114, 122, 136, 197, 202, 337, 343, 349, 349, 586, 596]}, "(0, 0, ζ)": {"ζ = 0": [0, 0, 0, 65, 65, 123, 123, 133, 190, 368, 368, 370, 520, 520, 556], "ζ = 1/4*": [11, 11, 27, 64, 64, 123, 123, 131, 189, 369, 369, 370, 520, 520, 556], "ζ = 1/2": [21, 21, 53, 62, 62, 122, 122, 125, 186, 369, 370, 370, 520, 520, 556], "ζ = 3/4*": [29, 29, 59, 59, 75, 115, 121, 121, 184, 369, 371, 371, 520, 520, 557], "ζ = 1": [33, 33, 57, 57, 88, 107, 121, 121, 183, 369, 372, 372, 520, 520, 557]}}, "density_of_states": {"bin_width_cm-1": 40, "percent_of_modes": [2, 12, 27, 8, 12, 0, 0, 0, 5, 12, 5, 3, 5, 7, 4], "percent_imaginary": 0.3}, "mean_frequency_cm-1": null, "zero_point_energy_meV_per_atom": null, "vibrational_entropy_J_per_K_mol_atoms": null, "isochoric_heat_capacity_J_per_K_mol_atoms": null}, "structure": {"cell": {"a": 3.932, "c": 12.508}, "sites": [["Tb", "4e", 0, 0, 0.3377], ["O", "4d", 0, 0.5, 0.25], ["Te", "2a", 0, 0, 0]], "relaxed_in": "r²SCAN", "starting_structure": "a measured one from the Crystallography Open Database"}, "ground_state": {"method": "r²SCAN", "program": "our DFT code", "energy_above_hull_meV_per_atom": 0, "magnetic_order_without_4f_moments": "none"}, "notes_on_the_results": {"notes": ["There are imaginary modes at 2 of the 10 wavevectors that were calculated. The lowest calculated mode is 24i cm⁻¹ at q = (1/2, 0, 1/2). It has 100% of its kinetic energy on Te, and moves the atoms mostly perpendicular to c. Te moves furthest. So the crystal would probably distort at 0 K, unless zero-point motion prevents it. Heat can make such a structure stable, which harmonic phonons can't show.", "The sums over the modes don't count as values, since they need every mode to be real. With every imaginary mode, which is 0.3% of all, taken as a real one of the same size, the sums over the zone give a mean frequency of 244 cm⁻¹, a zero-point energy of 45.4 meV per atom, and at 298 K an entropy of 30.3 and a heat capacity of 21.4 J/(K·mol of atoms). The lowest gap in the spectrum runs from 202 to 336 cm⁻¹."]}, "run_times": {"this_property": ["Our DFT code, r²SCAN single point, 18 runs: from 8 s (5 atoms, 256 k-points) to 49 s (10 atoms, 128 k-points) on 4 vCPUs (AMD EPYC), summing to 10 min.", "Our DFT code, r²SCAN single point, 18 runs (20 atoms, 64 k-points): 15 to 26 s each on 16 vCPUs (AMD EPYC), summing to 6.1 min.", "Our DFT code, r²SCAN DFPT permittivity and Born charges with their ground state (5 atoms, 147 k-points, 256-point k-mesh for the field's response in a reduced basis, 1,440-point k-mesh for the sum of the electric susceptibility): 3.1 min on 4 vCPUs (AMD EPYC).", "phonopy, phonon spectrum and thermal properties from given force constants (5 atoms): 2 s on 4 vCPUs (Intel Xeon).", "phonopy, phonon density of states from given force constants (5 atoms): 2 s on 4 vCPUs (Intel Xeon).", "phonopy, phonon dispersion from given force constants (5 atoms): 2 s on 4 vCPUs (Intel Xeon).", "Together these used 2.5 vCPU-hours."]}}